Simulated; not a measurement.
{"formula": "Pd2Pt3Sn2", "space_group": "C2/m", "property": "Bader charges", "method": {"name": "r²SCAN, with Bader's analysis of the density", "program": "our DFT code", "known_error": "In our tests on over 100 crystals, our DFT code's and VASP's mean charges of an element differed by 0.01 e in the median, and by about 0.3 e at most, in perchlorates, where our DFT code's match a calculation with all the electrons."}, "notes": ["A Bader charge is not an oxidation state: in a salt it's usually smaller, and in an alloy it also counts how the atoms share the space.", "Our own script averages the atoms' charges, and gives any maximum of the density on a bond between two like atoms of a non-metal or metalloid to those atoms.", "Electrons between the atoms, as in an electride, count as an atom's unless the density has a maximum there.", "The values leave out spin–orbit coupling."], "values": {"mean_charges_e": {"Pd": -0.2, "Pt": -0.56, "Sn": 1.04}, "mean_basin_volumes_Å3": {"Pd": 16.3, "Pt": 19.7, "Sn": 15.7}}, "structure": {"cell": {"a": 8.693, "b": 3.992, "c": 7.993, "beta": 117.49}, "sites": [["Pd", "4i", 0.2433, 0, 0.8663], ["Pt", "2a", 0, 0, 0], ["Pt", "4i", 0.2529, 0, 0.3788], ["Sn", "4i", 0.5013, 0, 0.2613]], "relaxed_in": "r²SCAN", "starting_structure": "a calculated one from the Alexandria database"}, "ground_state": {"method": "r²SCAN", "program": "our DFT code", "energy_above_hull_meV_per_atom": 71, "magnetic_order": "none"}, "run_times": {"this_property": ["Our DFT code, r²SCAN single point with Bader charges (7 atoms, 810 k-points): 16 s on 16 vCPUs (AMD EPYC)."]}}